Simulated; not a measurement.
{"formula": "Rh4SiAs3", "space_group": "Pm", "property": "electric field gradients and quadrupole couplings", "method": {"name": "r²SCAN", "program": "dft", "known_error": "In our tests on 74 crystals, 83 quadrupole couplings of various elements lay typically 10% from the measured ones, and within 25% four times in five, though small ones can be far off."}, "notes": ["The gradients are for atoms at rest. Vzz is the tensor's principal value of largest size. A coupling is the size of eQVzz/h, for the isotope's tabulated quadrupole moment Q (Stone, IAEA, INDC(NDS)-0833, 2021). A site's number counts its element's sites in the structure's order."], "caution": "Some of these results are doubtful; see the notes after them.", "structure": {"cell": {"a": 5.555, "b": 3.587, "c": 6.076, "beta": 89.97}, "sites": [["Rh", "1a", 0, 0, 0], ["Rh", "1a", 0.495, 0, 0.8869], ["Rh", "1b", 0.0044, 0.5, 0.4019], ["Rh", "1b", 0.4961, 0.5, 0.5043], ["Si", "1a", 0.1951, 0, 0.6115], ["As", "1a", 0.6913, 0, 0.2832], ["As", "1b", 0.3065, 0.5, 0.1109], ["As", "1b", 0.8144, 0.5, 0.7774]], "relaxed_in": "r²SCAN", "starting_structure": "a calculated one from the Open Quantum Materials Database"}, "values": {"sites": {"Rh1": {"Vzz_1e21_V_per_m2": -2.22, "asymmetry": 0.71}, "Rh2": {"Vzz_1e21_V_per_m2": -1.89, "asymmetry": 0.25}, "Rh3": {"Vzz_1e21_V_per_m2": -2.44, "asymmetry": 0.44}, "Rh4": {"Vzz_1e21_V_per_m2": -0.99, "asymmetry": 0.14}, "Si": {"Vzz_1e21_V_per_m2": 3.78, "asymmetry": 0.78}, "As1": {"Vzz_1e21_V_per_m2": 10.8, "asymmetry": 0.94, "Vzz_axis": "at 88° to its shortest bond (to Rh)", "isotope": "75As", "quadrupole_coupling_size_MHz": 81.1, "highest_NQR_line_MHz": 46.1}, "As2": {"Vzz_1e21_V_per_m2": 10.5, "asymmetry": 0.68, "Vzz_axis": "at 90° to its shortest bond (to Rh)", "isotope": "75As", "quadrupole_coupling_size_MHz": 79.0, "highest_NQR_line_MHz": 42.4}, "As3": {"Vzz_1e21_V_per_m2": -8.37, "asymmetry": 0.81, "Vzz_axis": "towards a neighbouring Rh", "isotope": "75As", "quadrupole_coupling_size_MHz": 63.0, "highest_NQR_line_MHz": 34.7}}}, "ground_state": {"method": "r²SCAN", "program": "dft", "energy_above_hull_meV_per_atom": 30, "magnetic_order": "none"}, "notes_on_the_results": {"notes": ["By Löwdin's projections, As1's p orbital along the axis of Vzz holds 1.06 electrons, and the two across it 1.17 each on average; As2's p orbital along the axis of Vzz holds 1.05 electrons, and the two across it 1.16 each on average; As3's p orbital along the axis of Vzz holds 1.19 electrons, and the two across it 1.11 each on average. These counts move charge from anions to cations, so they compare only between sites with like neighbours, and to about 0.03 electron. In our tests an imbalance of under 0.2 electron followed the gradient poorly.", "At Rh1, Rh2, Rh3, Rh4 and Si, a coarser mesh of k-points may change the gradient by up to a quarter, or by 0.04 × 10²¹ V/m² where it is small.", "Where the asymmetry is near 1, Vzz's sign and axis say little."]}, "run_times": {"this_property": ["r²SCAN single point with electric field gradients, 2 runs (8 atoms): 39 s (1,568 k-points) and 62 s (3,300 k-points) on 16 vCPUs (AMD EPYC).", "r²SCAN single point (8 atoms, 672 k-points): 28 s on 16 vCPUs (Intel Xeon).", "Together these used 34 vCPU-minutes."]}}